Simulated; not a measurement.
{"formula": "K2PaPuSe4", "space_group": "P2/m", "property": "plasma frequency and Fermi velocity", "method": {"name": "r²SCAN+rVV10", "program": "The DFT code and BoltzTraP2 26.3.1", "known_error": "In our tests on 28 metals, its plasma frequencies missed the measured ones by 13% in the median and were mostly too high, most of all in the magnets Fe and FeSn, at 1.7 and 2.6 times the measured."}, "notes": ["BoltzTraP2 interpolated the bands from 638 irreducible k-points. The sums over the Fermi surface are at 300 K, without spin–orbit coupling. The plasma frequency is Drude's, unscreened. All electrons are taken to have one mean free path λ, which isn't calculated. Correlations that make electrons heavier are left out.", "In reality an actinide's 5f bands are much changed by spin–orbit coupling and by correlation, which are left out, so these figures are only a rough guide wherever those bands reach the Fermi level.", "These are the figures of the magnetic order that is given, and can change much with that order.", "The remaining notes are on the crystal's structure and ground state.", "Few compounds of Pa have been made, so a missing competing phase is likelier than usual.", "A partly filled 5f shell has several states in r²SCAN, and a calculation can end in one that is up to 0.1 eV per atom above the lowest, with another gap and another ranking of the magnetic orders.", "The ground state's moments on protactinium and plutonium are the spins alone, without the orbital moments that spin–orbit coupling brings. The real moments on protactinium and plutonium, and their order, may be quite different, or they may vanish.", "r²SCAN puts the filled 5f levels of protactinium and plutonium too high and the empty ones too low, which can close a gap, and then makes its magnetic order unreliable.", "r²SCAN+rVV10 can give a metal moments that are too large, or that the real one lacks, and can choose the wrong order."], "caution": "The crystal's structure or ground state is in some doubt; see the notes after the results.", "values": {"plasma_frequency_eV": 0.73, "rms_fermi_velocity_1e5_m_per_s": 0.99, "resistivity_times_mean_free_path_1e-16_ohm_m2": 103, "lowest_plasma_frequency_eV": 0.5, "highest_plasma_frequency_eV": 0.92, "resistivity_times_mean_free_path_along_best_axis_1e-16_ohm_m2": 65.7, "resistivity_times_mean_free_path_along_worst_axis_1e-16_ohm_m2": 240, "spin_polarisation_of_current_percent": 100}, "structure": {"cell": {"a": 7.384, "b": 4.247, "c": 7.984, "beta": 107.8}, "sites": [["K", "1a", 0, 0, 0], ["K", "1e", 0.5, 0.5, 0], ["Pa", "1f", 0, 0.5, 0.5], ["Pu", "1g", 0.5, 0, 0.5], ["Se", "2m", 0.2321, 0, 0.713], ["Se", "2n", 0.2547, 0.5, 0.2862]], "relaxed_in": "r²SCAN+rVV10", "starting_structure": "a calculated one from the Alexandria database"}, "ground_state": {"method": "r²SCAN+rVV10", "program": "dft", "energy_above_hull_meV_per_atom": 16, "magnetic_order": "ferromagnetic", "kind_of_order_is_decided_in_this_method": false}, "notes_on_the_results": {"notes": ["The plasma frequency is 0.92 eV along b, 0.70 at 7° from the normal to the bc plane and 0.50 at 7° from c, with a root mean square of 0.73.", "The resistivity times λ is 65.7 × 10⁻¹⁶ Ω m² along b, 104 at 9° from a and 240 at 9° from the normal to the ab plane, with a harmonic mean of 103.", "The mean plasma frequency is 0.73 eV for the majority spin and 0.00 eV for the minority spin, which add in squares. In these sums the two spins have 0.62 and 0.00 states per eV and atom. With one relaxation time, the current's spin polarisation is 100%, in favour of the majority spin.", "The remaining notes are on the crystal's structure and ground state.", "The magnetic order is undecided, since the lowest states are too close to rank with confidence."]}, "run_times": {"this_property": ["r²SCAN+rVV10 single point with band energies, 5 runs (8 atoms, 432 k-points, spin-polarised): from 1.9 min (bands at 91 k-points) to 4.6 min (bands at 320 k-points) on 16 vCPUs, summing to 15 min.", "BoltzTraP2, band interpolation and Boltzmann transport, 3 runs (8 atoms, 10 bands): from 4 s (638 irreducible k-points) to 5 s (248 irreducible k-points) on 4 vCPUs (AMD EPYC), summing to 14 s.", "Together these used 4.1 vCPU-hours."]}}